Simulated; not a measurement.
{"formula": "Sr4Fe6O13", "space_group": "Iba2", "property": "relaxed structure and formation energy", "method": {"name": "r²SCAN+U (U = 2.5 eV on Fe)", "program": "dft", "known_error": "On oxides and halides with a U in our tests, it missed measured formation enthalpies by 0.03 eV per atom and volumes by 1% on average. Its competing phases and elements may have used any of our builds. Put on one zero, their energies agreed within 0.13 meV per atom in nine of ten, but about one magnetic run in fifty ended in another state."}, "notes": ["A learned potential took the relaxation's first steps, and DFT finished it. No distortion of lower symmetry was looked for, except any that an order of spins or orbitals brings, so the crystal may be unstable against one.", "The hull is built from a list of measured and predicted phases of these elements, in the same method. Most of those were relaxed by a learned potential and then loosely by DFT, which in a few left the potential's cell as it was.", "The energies of the metals with a U, and of O₂, F₂ and Cl₂, each have a shift that is fitted to measured formation enthalpies.", "A label such as Sr1 counts that element's sites, in the structure's order.", "The formation energy is relative to fcc Sr (ferromagnetic in r²SCAN, unlike the real metal; the moments lower that metal by about 8 meV per Sr atom), Fe's fitted energy and O₂'s fitted energy.", "Our list of phases has no other structure of this formula, so none was compared.", "Its gap is called direct or indirect in the zone of the magnetic cell, which is twice as large as the crystal's primitive cell and folds its bands.", "In our tests on oxides, the gap in r²SCAN with a U missed measured ones by 0.5 eV on average, and was about as often too wide as too narrow.", "r²SCAN+U can choose the wrong magnetic order, or give one to a crystal that really has none."], "structure": {"cell": {"a": 10.945, "b": 19.774, "c": 5.384}, "sites": [["Sr", "8c", 0.1237, 0.1556, 0], ["Sr", "8c", 0.1309, 0.3374, 0.0085], ["Fe", "8c", 0.1036, 0.4519, 0.4936], ["Fe", "8c", 0.123, 0.2555, 0.5078], ["Fe", "8c", 0.1293, 0.0334, 0.4236], ["O", "4a", 0, 0, 0.1951], ["O", "8c", 0.0035, 0.2419, 0.2514], ["O", "8c", 0.0755, 0.4539, 0.1392], ["O", "8c", 0.1144, 0.3563, 0.524], ["O", "8c", 0.1303, 0.1242, 0.5003], ["O", "8c", 0.2234, 0.036, 0.0975], ["O", "8c", 0.2475, 0.2466, 0.7612]], "relaxed_in": "r²SCAN+U (U = 2.5 eV on Fe)", "before_relaxation": {"source": "a calculated one from the Materials Project", "space_group": "Iba2", "cell": {"a": 11.144, "b": 19.883, "c": 5.46}, "sites": [["Sr", "8c", 0.128, 0.1556, 0], ["Sr", "8c", 0.1276, 0.3368, 0.007], ["Fe", "8c", 0.1038, 0.4518, 0.4971], ["Fe", "8c", 0.1232, 0.2519, 0.506], ["Fe", "8c", 0.1289, 0.0342, 0.4329], ["O", "4a", 0, 0, 0.2082], ["O", "8c", 0.0024, 0.2405, 0.2517], ["O", "8c", 0.0763, 0.4537, 0.1321], ["O", "8c", 0.1142, 0.3556, 0.5215], ["O", "8c", 0.1328, 0.1258, 0.5058], ["O", "8c", 0.2225, 0.0362, 0.1004], ["O", "8c", 0.2491, 0.2477, 0.7572]]}}, "values": {"formation_energy_eV_per_atom": -2.234, "energy_above_hull_meV_per_atom": 26, "band_gap_eV": 1.4, "gap_is_direct": false, "least_direct_gap_eV": 1.45, "density_g_per_cm3": 5.09, "volume_Å3_per_atom": 12.67, "magnetic_order": "antiferromagnetic", "kind_of_order_is_decided_in_this_method": true, "net_moment_μB_per_formula_unit": 0.0, "dimensions_of_bonding": 3, "is_polar": true, "nearest_neighbours_Å": {"Fe–O": 1.84, "Sr–O": 2.48}, "neighbours": {"Sr1": "9 O at 2.54 to 2.88 Å", "Sr2": "9 O at 2.48 to 2.81 Å", "Fe1 and Fe3": "5 O at 1.84 to 2.14 Å", "Fe2": "6 O (5 at 1.92 to 2.00 and 1 at 2.60 Å)", "O1": "4 Fe (2 at 1.99 and 2 at 2.14 Å)", "O2, O4 and O7": "2 Fe at 1.90 to 2.00 Å (164 to 176° apart) and 4 Sr at 2.53 to 2.88 Å", "O3": "3 Fe (1 at 1.93, 1 at 2.04 and 1 at 2.11 Å) and 1 Sr at 2.48 Å", "O5": "2 Fe at 1.84 and 2.60 Å and 4 Sr (1 at 2.72, 2 at 2.76 and 1 at 2.85 Å)", "O6": "3 Fe (1 at 1.95, 1 at 1.99 and 1 at 2.04 Å) and 1 Sr at 2.66 Å"}, "shortest_distances_of_other_pairs_Å": {"Fe–Fe": 2.96, "Sr–Fe": 3.14, "Sr–Sr": 3.6}, "lowest_mixture_of_other_formulas": [{"formula": "Sr2Fe2O5", "space_group": "Ima2", "share_of_atoms": 0.783, "formation_energy_eV_per_atom": -2.415}, {"formula": "Fe2O3", "space_group": "R-3c", "share_of_atoms": 0.217, "formation_energy_eV_per_atom": -1.703, "structure_is_from": "the Materials Project"}], "energy_above_that_mixture_meV_per_atom": 26}, "measured": ["Measured: volume 12.73 Å³/atom (diffraction)."], "notes_on_the_results": {"notes": ["Through its 9 O, each Sr shares faces with 5 Sr and 4 Fe, edges with 2 Fe, and corners with 8 Sr and 3 Fe. Through its 5 O, Fe1 shares edges with 3 Sr and 1 Fe, and corners with 2 Sr and 7 Fe (Fe–O–Fe 112 to 173°). Through its 6 O, Fe2 shares faces with 8 Sr, and corners with 6 Fe (Fe–O–Fe 164 to 176°). Through its 5 O, Fe3 shares edges with 1 Sr and 3 Fe, and corners with 4 Sr and 5 Fe (Fe–O–Fe 117 to 168°).", "The relaxed crystal is itself among the listed phases, one from the Materials Project, and the Materials Project or the COD lists a sample in its space group.", "Occupations of the d shells' natural orbitals, out of 1 for each spin, with U = 2.5 eV on Fe: Fe1, majority 1.00 × 2, 0.99 × 2, 0.98 and minority 0.28, 0.21, 0.15, 0.14, 0.10; Fe2, majority 1.00 × 3, 0.98 × 2 and minority 0.31, 0.23, 0.13, 0.12 × 2; Fe3, majority 1.00 × 2, 0.99 × 3 and minority 0.26, 0.22, 0.21, 0.14, 0.07."]}, "run_times": {"relaxation_and_ground_state": ["The learned potential PET-OMat, first guess at the structure, which DFT may not use (46 atoms): 18 s on 4 vCPUs (AMD EPYC).", "r²SCAN+U single point, 22 runs: from 73 s (46 atoms, 40 k-points, spin-polarised, light settings) to 6.7 min (46 atoms, 24 k-points, spin-polarised) on 4 vCPUs, summing to 58 min.", "r²SCAN+U single point, 48 runs (spin-polarised): from 26 s to 3.5 min (both of those: 46 atoms, 40 k-points, light settings) on 16 vCPUs, summing to 54 min.", "r²SCAN+U single point, 9 runs (spin-polarised): from 4 s (46 atoms, 40 k-points, light settings) to 7 s (92 atoms, 32 k-points) on one H100 GPU, summing to 43 s.", "r²SCAN+U search for the lowest filling of the orbitals (46 atoms, 9 k-points, spin-polarised, light settings): 45 s on one H100 GPU.", "r²SCAN+U relaxation, 3 runs (spin-polarised, 6 steps): from 2.4 min (46 atoms, 64 k-points) to 2.6 min (92 atoms, 12 k-points) on 16 vCPUs (AMD EPYC), summing to 7.5 min.", "r²SCAN+U single point, 6 runs (spin-polarised, light settings): from 84 s (46 atoms, 40 k-points) to 7.7 min (92 atoms, 20 k-points) on 16 vCPUs, summing to 22 min.", "r²SCAN+U single point (46 atoms, 40 k-points, spin-polarised, light settings): 4.2 min on 4 vCPUs (Intel Xeon 6975P-C).", "r²SCAN+U single point with band energies, 2 runs (92 atoms, 32 k-points, spin-polarised): 2.7 min (bands at 10 k-points) and 6.4 min (bands at 39 k-points) on 16 vCPUs (AMD EPYC).", "r²SCAN+U single point with band energies (92 atoms, 32 k-points, bands at 19 k-points, spin-polarised): 9 s on one H100 GPU.", "Together these used 29 vCPU-hours and 97 s of an H100."]}}